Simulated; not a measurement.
{"formula": "MgHfRhIr", "space_group": "F-43m", "property": "surface energy and work function", "of": {"face": "(1 1 1)", "terminations": ["Mg, with Ir at 0.91 Å beneath it as cut", "Rh, with Hf at 0.91 Å beneath it as cut"]}, "method": {"name": "r²SCAN on a slab", "program": "dft", "known_error": "In our r²SCAN tests, work functions were 0.2 eV too low on average and up to 0.7 (37 faces of 16 crystals), and five elements' mean surface energies within 21% of measurement; compounds' are untested."}, "notes": ["The surface stress is rough: in our test on one face of a metal, it went from 0.8 to 1.9 N/m with the mesh and the thickness.", "The cut breaks 17.2 Mg–Hf (3.17 Å), 17.2 Mg–Rh (2.75 Å), 17.2 Rh–Ir (3.17 Å), 5.7 Hf–Ir (2.75 Å), 5.7 Hf–Rh (2.75 Å) and 5.7 Mg–Ir (2.75 Å) bonds per nm², for the two new faces together.", "The slab's two sides differ, so its energy and stress are their means, and any pair of numbers is in the order of the terminations.", "The slab is bare and stoichiometric. A learned potential (PET-OMat) chose its cut and starting positions, from which r²SCAN relaxed it, with its middle held. A reconstruction may have been missed, and no other thickness was tried.", "The values leave out spin–orbit coupling."], "values": {"mean_surface_energy_J_per_m2": 2.32, "work_function_eV": [3.72, 4.29], "mean_tensile_surface_stress_averaged_over_directions_N_per_m": 2.2, "outer_atoms_move_out_from_slab_middle_A": [{"Mg": 0.06}, {"Rh": -0.2}]}, "structure": {"cell": {"a": 6.34}, "sites": [["Mg", "4a", 0, 0, 0], ["Hf", "4b", 0.5, 0.5, 0.5], ["Rh", "4c", 0.25, 0.25, 0.25], ["Ir", "4d", 0.75, 0.75, 0.75]], "relaxed_in": "r²SCAN", "starting_structure": "a calculated one from the Open Quantum Materials Database", "slab": {"atoms": 16, "thickness_A": 14.6, "surface_cell": {"a": 4.48, "b": 4.48, "gamma": 120.0}}}, "ground_state": {"method": "r²SCAN", "program": "dft", "energy_above_hull_meV_per_atom": 0, "magnetic_order": "none"}, "notes_on_the_results": {"notes": ["Another cut of this face gives 2.38 J/m², as the mean of its two sides."]}, "run_times": {"this_property": ["The learned potential PET-OMat, first guess at the structure, which DFT may not use (4 atoms): 7 s on 4 vCPUs (Intel Xeon).", "The learned potential PET-OMat, screening and relaxations of candidate slabs, 3 runs (at most 112 atoms): from 20 s (1 face) to 76 s (8 faces) on 16 vCPUs, summing to 2.0 min.", "r²SCAN relaxation in a fixed cell, 6 runs (cell with vacuum): from 16 s (16 atoms, 81 k-points, 4 steps) to 97 s (32 atoms, 45 k-points, 6 steps) on 16 vCPUs (AMD EPYC), summing to 5.8 min.", "r²SCAN single point, 7 runs: from 12 s (16 atoms, 169 k-points, cell with vacuum) to 90 s (32 atoms, 91 k-points, cell with vacuum) on 16 vCPUs (AMD EPYC), summing to 7.1 min.", "r²SCAN single point, 4 runs: from 33 s (4 atoms, 3,042 k-points) to 1.7 min (8 atoms, 1,701 k-points) on 4 vCPUs (AMD EPYC), summing to 4.0 min.", "Together these used 4.2 vCPU-hours.", "These runs were for 6 cuts of its faces together."]}}